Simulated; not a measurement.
{"formula": "CsCdAmTe3", "space_group": "Cmcm", "property": "relaxed structure and formation energy", "method": {"name": "r²SCAN+rVV10", "program": "dft", "known_error": "On compounds of Pa to Cm in our tests, with or without rVV10, it missed over 50 measured formation enthalpies by 0.07 to 0.08 eV per atom and 147 volumes by 2.2% on average."}, "notes": ["DFT took every step of the relaxation. No distortion of lower symmetry was looked for, except any that an order of spins or orbitals brings, so the crystal may be unstable against one.", "The values with spin–orbit coupling rest on a further run, with no atom moved and the spins started along c. All the others leave it out. With Pa to Cm we haven't tested the coupling's effect on the formation energy against measurement, and it can differ much between functionals and between programs.", "The hull is built from a list of measured and predicted phases of these elements, in the same method. Most of those were relaxed by a learned potential and then loosely by DFT, which in a few left the potential's cell as it was.", "In our tests the cohesive energies of Th to Cm missed by up to 1 eV per atom.", "The density takes Am's mass number as 243.", "The states at the Fermi level are averaged over about 0.1 eV.", "A label such as Te1 counts that element's sites, in the structure's order.", "Our list of phases has no other structure of this formula, so none was compared.", "Nearly all the compounds of Am from which the hull is built are copies of like elements' compounds, so a missing competing phase is likelier than usual.", "A partly filled 5f shell has several states in r²SCAN, and a calculation can end in one that is up to 0.1 eV per atom above the lowest, with another gap and another ranking of the magnetic orders. In our tests, r²SCAN's volumes for metals with moments on americium ran from 4 to 15% too large. In our tests against measurement, r²SCAN bound trivalent americium too weakly, by about 0.8 eV for each Am atom, and tetravalent by 0.4. So it can make americium divalent where it really isn't.", "The moments on americium are the spins alone, without the orbital moment. In trivalent americium, the usual kind, the orbital moment cancels the spin, so americium may really have no moment.", "Americium has no stable isotope, so this crystal is radioactive.", "DFT can miss strong correlation in the 5f bands of americium, so the real states at the Fermi level may be quite different.", "r²SCAN+rVV10 can give a metal moments that are too large, or that the real one lacks, and can choose the wrong order."], "caution": "Some of these results are doubtful; see the notes after them.", "structure": {"cell": {"a": 4.573, "b": 16.602, "c": 11.96}, "sites": [["Cs", "4c", 0, 0.2528, 0.25], ["Cd", "4c", 0, 0.5397, 0.25], ["Am", "4a", 0, 0, 0], ["Te", "4c", 0, 0.9351, 0.25], ["Te", "8f", 0, 0.3734, 0.549]], "relaxed_in": "r²SCAN+rVV10", "before_relaxation": {"source": "a guess, made by putting other elements into another crystal's structure, with its cell estimated from like compounds, by learned potentials and a fit to DFT's volumes", "space_group": "Cmcm", "cell": {"a": 4.601, "b": 17.123, "c": 12.02}, "sites": [["Cs", "4c", 0, 0.2496, 0.25], ["Cd", "4c", 0, 0.5361, 0.25], ["Am", "4a", 0, 0, 0], ["Te", "4c", 0, 0.9343, 0.25], ["Te", "8f", 0, 0.3785, 0.5502]]}}, "values": {"formation_energy_eV_per_atom": -1.164, "energy_above_hull_meV_per_atom": 2, "cohesive_energy_eV_per_atom": 3.2, "band_gap_eV": 0.0, "states_at_fermi_level_per_eV_per_atom": 0.43, "unenhanced_sommerfeld_coefficient_mJ_per_K2_per_mol_of_atoms": 1.02, "density_g_per_cm3": 6.37, "volume_Å3_per_atom": 37.84, "magnetic_order": "ferromagnetic", "kind_of_order_is_decided_in_this_method": false, "net_moment_μB_per_formula_unit": 6.0, "formation_energy_with_spin_orbit_eV_per_atom": -1.173, "band_gap_with_spin_orbit_eV": 0.0, "states_at_fermi_level_with_spin_orbit_per_eV_per_atom": 0.5, "dimensions_of_bonding": 3, "is_polar": false, "nearest_neighbours_Å": {"Cd–Te": 2.8, "Am–Te": 3.16, "Cs–Te": 3.79}, "neighbours": {"Cs": "8 Te (2 at 3.79, 4 at 3.92 and 2 at 4.10 Å)", "Cd": "4 Te (2 at 2.80 and 2 at 2.87 Å) [CdTe₄ tetrahedron, angles 106 to 118°]", "Am": "6 Te (4 at 3.16 and 2 at 3.18 Å) [AmTe₆ octahedron]", "Te1": "2 Cd at 2.87 Å (106° apart), 2 Am at 3.18 Å and 2 Cs at 3.79 Å", "Te2": "1 Cd at 2.80 Å, 2 Am at 3.16 Å and 3 Cs (2 at 3.92 and 1 at 4.10 Å)"}, "shortest_distances_of_other_pairs_Å": {"Cd–Am": 3.82}, "lowest_mixture_of_other_formulas": [{"formula": "Cs2Cd3Te4", "space_group": "Ibam", "share_of_atoms": 0.5, "formation_energy_eV_per_atom": -0.872, "structure_is_from": "the Materials Project"}, {"formula": "CsAm2Te3", "space_group": "P6_3/mmc", "share_of_atoms": 0.333, "formation_energy_eV_per_atom": -1.565, "structure_is_by_analogy": true}, {"formula": "AmTe2", "space_group": "P4/nmm", "share_of_atoms": 0.167, "formation_energy_eV_per_atom": -1.253, "structure_is_by_analogy": true}], "energy_above_that_mixture_meV_per_atom": 2}, "notes_on_the_results": {"notes": ["Through its 4 Te, Cd shares edges with 4 Am, and corners with 2 Cd (Cd–Te–Cd 106°). Through its 6 Te, Am shares edges with 4 Cd and 2 Am, and corners with 2 Am (Am–Te–Am 140°). That count leaves out Cs.", "The formation energy is relative to bcc Cs, hcp Cd, double hcp Am (antiferromagnetic in r²SCAN+rVV10, unlike the real metal) and trigonal Te.", "The relaxed crystal is itself among the listed phases, one built by analogy with a form of CsSmCdTe₃.", "The magnetic order is undecided, since the lowest states are too close to rank with confidence."]}, "run_times": {"relaxation_and_ground_state": ["r²SCAN+rVV10 single point (12 atoms, 24 k-points, spin-polarised): 3.6 min on 4 vCPUs (Intel Xeon).", "r²SCAN+rVV10 single point, 13 runs (spin-polarised, light settings): from 35 s (12 atoms, 120 k-points) to 3.3 min (24 atoms, 90 k-points) on 16 vCPUs, summing to 21 min.", "r²SCAN+rVV10 relaxation, 4 runs (spin-polarised): from 2.3 min (12 atoms, 240 k-points, 2 steps) to 9.7 min (24 atoms, 120 k-points, 3 steps) on 16 vCPUs, summing to 24 min.", "r²SCAN+rVV10 single point with band energies, 2 runs (12 atoms, 240 k-points, spin-polarised): 2.4 min (bands at 4 k-points) and 3.0 min (bands at 118 k-points) on 16 vCPUs (Intel Xeon).", "r²SCAN+rVV10 single point with density of states (12 atoms, 60 k-points, 480-point k-mesh for the density of states, spin-polarised): 53 s on 16 vCPUs (AMD EPYC).", "r²SCAN+rVV10+SOC single point with density of states (12 atoms, 60 k-points, 480-point k-mesh for the density of states): 5.9 min on 16 vCPUs (AMD EPYC).", "Together these used 15 vCPU-hours."]}}